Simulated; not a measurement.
{"formula": "SrAg2Au4", "space_group": "I4/mmm", "property": "relaxed structure and formation energy", "method": {"name": "r²SCAN", "program": "dft", "known_error": "On alloys and other crystals with few anions or none in our tests, it missed measured formation enthalpies by 0.05 eV per atom and volumes by 1.5% on average. Its competing phases and elements may have used one too. Put on one zero, their energies agreed within 0.13 meV per atom in nine of ten, but about one magnetic run in fifty ended in another state."}, "notes": ["A learned potential took the relaxation's first steps, and DFT finished it. No distortion of lower symmetry was looked for, except any that an order of spins or orbitals brings, so the crystal may be unstable against one.", "The values with spin–orbit coupling rest on a further run, with no atom moved. All the others leave it out.", "The hull is built from a list of measured and predicted phases of these elements, in the same method. Most of those were relaxed by a learned potential and then loosely by DFT, which in a few left the potential's cell as it was.", "In our tests the cohesive energies of 22 transition metals missed by 0.4 eV per atom on average, and a compound carries its elements' errors in proportion.", "The states at the Fermi level are averaged over about 0.1 eV.", "The formation energy is relative to fcc Sr (ferromagnetic in r²SCAN, unlike the real metal; the moments lower that metal by about 8 meV per Sr atom), fcc Ag and fcc Au.", "Our list of phases has no other structure of this formula, so none was compared."], "structure": {"cell": {"a": 7.246, "c": 5.417}, "sites": [["Sr", "2a", 0, 0, 0], ["Ag", "4d", 0, 0.5, 0.25], ["Au", "8h", 0.3049, 0.3049, 0]], "relaxed_in": "r²SCAN", "before_relaxation": {"source": "a calculated one from the Alexandria database", "space_group": "I4/mmm", "cell": {"a": 7.329, "c": 5.462}, "sites": [["Sr", "2a", 0, 0, 0], ["Ag", "4d", 0, 0.5, 0.25], ["Au", "8h", 0.3051, 0.3051, 0]]}}, "values": {"formation_energy_eV_per_atom": -0.391, "energy_above_hull_meV_per_atom": 4, "cohesive_energy_eV_per_atom": 3.42, "band_gap_eV": 0.0, "states_at_fermi_level_per_eV_per_atom": 0.33, "unenhanced_sommerfeld_coefficient_mJ_per_K2_per_mol_of_atoms": 0.78, "density_g_per_cm3": 12.74, "volume_Å3_per_atom": 20.31, "magnetic_order": "none", "formation_energy_with_spin_orbit_eV_per_atom": -0.381, "band_gap_with_spin_orbit_eV": 0.0, "states_at_fermi_level_with_spin_orbit_per_eV_per_atom": 0.36, "dimensions_of_bonding": 3, "is_polar": false, "nearest_neighbours_Å": {"Ag–Ag": 2.71, "Au–Au": 2.83, "Sr–Au": 3.12}, "neighbours": {"Sr": "12 Au (4 at 3.12 and 8 at 3.37 Å)", "Ag": "2 Ag at 2.71 Å and 8 Au at 2.95 Å", "Au": "4 Au (2 at 2.83 and 2 at 2.93 Å), 4 Ag at 2.95 Å and 3 Sr (1 at 3.12 and 2 at 3.37 Å)"}, "shortest_distances_of_other_pairs_Å": {"Sr–Ag": 3.87}, "lowest_mixture_of_other_formulas": [{"formula": "Ag3Au", "space_group": "Pm-3m", "share_of_atoms": 0.381, "formation_energy_eV_per_atom": -0.059, "structure_is_from": "the Materials Project"}, {"formula": "SrAu5", "space_group": "P6/mmm", "share_of_atoms": 0.381, "formation_energy_eV_per_atom": -0.482, "structure_is_from": "the Materials Project"}, {"formula": "SrAu2", "space_group": "Imma", "share_of_atoms": 0.238, "formation_energy_eV_per_atom": -0.793, "structure_is_from": "the Materials Project"}], "energy_above_that_mixture_meV_per_atom": 4}, "notes_on_the_results": {"notes": ["The relaxed crystal is itself among the listed phases, one from Alexandria.", "No lower state came from starting with parallel spins."]}, "run_times": {"relaxation_and_ground_state": ["The learned potential PET-MAD, first guess at the structure, which DFT may not use (7 atoms): 10 s on 4 vCPUs (Intel Xeon).", "r²SCAN single point, 5 runs (7 atoms): from 5 s (4×4×4 k-mesh, spin-polarised) to 11 s (256 k-points, spin-polarised, light settings) on 4 vCPUs, summing to 38 s.", "r²SCAN relaxation, 2 runs (7 atoms): 11 s (256 k-points, 5 steps) and 22 s (9×9×9 k-mesh, 4 steps) on 4 vCPUs.", "r²SCAN single point with band energies (7 atoms, 320 k-points, bands at 150 k-points): 29 s on 4 vCPUs (Intel Xeon Platinum 8488C).", "r²SCAN single point with density of states (7 atoms, 6×6×6 k-mesh, 12×12×12 k-mesh for the density of states): 20 s on 4 vCPUs (Intel Xeon 6975P-C).", "r²SCAN+SOC single point with density of states (7 atoms, 6×6×6 k-mesh, 12×12×12 k-mesh for the density of states): 75 s on 4 vCPUs (Intel Xeon 6975P-C).", "Together these used 14 vCPU-minutes."]}}